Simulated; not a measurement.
{"formula": "HfZrNiSi2", "space_group": "C2/m", "property": "Bader charges", "method": {"name": "r²SCAN, with Bader's analysis of the density", "program": "our DFT code", "known_error": "In our tests on over 100 crystals, our DFT code's and VASP's mean charges of an element differed by 0.01 e in the median, and by about 0.3 e at most, in perchlorates, where our DFT code's match a calculation with all the electrons."}, "notes": ["Sites are numbered by element in the order of the structure's list, and are given only where an element's atoms differ by 0.05 e or more.", "A Bader charge is not an oxidation state: in a salt it's usually smaller, and in an alloy it also counts how the atoms share the space.", "Our own script averages the atoms' charges, and gives any maximum of the density on a bond between two like atoms of a non-metal or metalloid to those atoms.", "Electrons between the atoms, as in an electride, count as an atom's unless the density has a maximum there.", "The values leave out spin–orbit coupling."], "structure": {"cell": {"a": 9.725, "b": 3.874, "c": 9.448, "beta": 117.99}, "sites": [["Hf", "4i", 0.1891, 0, 0.1028], ["Zr", "4i", 0.0032, 0, 0.6769], ["Ni", "4i", 0.2816, 0, 0.6486], ["Si", "4i", 0.3529, 0, 0.4355], ["Si", "4i", 0.4807, 0, 0.1172]], "relaxed_in": "r²SCAN", "starting_structure": "a calculated one from the Open Quantum Materials Database"}, "values": {"mean_charges_e": {"Hf": 1.39, "Zr": 1.52, "Ni": -0.89, "Si": -1.01}, "charges_of_unlike_sites_e": {"Si1": -0.62, "Si2": -1.41}, "mean_basin_volumes_Å3": {"Hf": 15.0, "Zr": 13.7, "Ni": 14.2, "Si": 17.8}}, "ground_state": {"method": "r²SCAN", "program": "our DFT code", "energy_above_hull_meV_per_atom": 13, "magnetic_order": "none"}, "run_times": {"this_property": ["Our DFT code, r²SCAN single point with Bader charges (10 atoms, 540 k-points): 15 s on 16 vCPUs (AMD EPYC)."]}}